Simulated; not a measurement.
{"formula": "Ba3CoTa2O9", "space_group": "P-3m1", "property": "refractive index and optical absorption", "method": {"name": "r²SCAN+U by independent particles, moved to HSE06's gap, without excitons, local fields, phonons or spin–orbit coupling", "program": "dft", "known_error": "We have no test on magnets, and in our tests on 54 other crystals with direct gaps over 1.2 eV, it missed the refractive index measured below the gap by 3% on average."}, "notes": ["In a magnet one shift for all transitions is crude, and those within an ion's own shell, which colour many such crystals, are missing.", "The onsets share the error of HSE06's gap. In our tests on 44 magnetic insulators of 3d metals, HSE06 missed the measured gap, mostly an edge of absorption, by 0.7 eV on average, and was usually too wide.", "The remaining notes are on the crystal's structure and ground state.", "In our tests on oxides, the gap in r²SCAN with a U missed measured ones by 0.5 eV on average, and was about as often too wide as too narrow.", "r²SCAN+U can choose the wrong magnetic order, or give one to a crystal that really has none."], "caution": "Some of these results are doubtful; see the notes after them.", "values": {"refractive_index_at_long_wavelengths": 2.1, "electronic_permittivity": 4.4, "refractive_index_at_589_nm": 2.15, "refractive_index_at_589_nm_by_polarisation": {"across c": 2.15, "along c": 2.14}, "birefringence_at_long_wavelengths": 0.015, "birefringence_at_589_nm": 0.016, "abbe_number": 31, "onset_of_direct_absorption_at_1_per_μm_eV": 4.15, "onset_above_band_gap_eV": 0.45, "onset_of_direct_absorption_at_10_per_μm_eV": 5.01, "direct_absorption_at_589_nm_per_μm": 0, "efficiency_of_an_ideal_solar_cell_0.5_μm_thick_by_direct_absorption_percent": 0.0}, "structure": {"cell": {"a": 5.781, "c": 7.12}, "sites": [["Ba", "1a", 0, 0, 0], ["Ba", "2d", "1/3", "2/3", 0.3386], ["Co", "1b", 0, 0, 0.5], ["Ta", "2d", "1/3", "2/3", 0.8245], ["O", "3e", 0.5, 0, 0], ["O", "6i", 0.1724, 0.8276, 0.6763]], "relaxed_in": "r²SCAN+U (U = 2.3 eV on Co)", "starting_structure": "a calculated one from the Materials Project"}, "ground_state": {"method": "r²SCAN+U", "program": "dft", "energy_above_hull_meV_per_atom": 0, "magnetic_order": "antiferromagnetic", "kind_of_order_is_decided_in_this_method": false}, "notes_on_the_results": {"notes": ["Every transition is moved up by 0.81 eV, which makes the least direct gap 3.85 eV, as in HSE06. The band gap in HSE06 is 3.70 eV, and without phonons nothing is absorbed between the two.", "The transition across r²SCAN+U's least direct gap is forbidden or nearly so: its Kane energy 2|p|²/m is under 0.01 eV. The first transition at that point whose mean Kane energy is 1 eV or more lies 1.56 eV higher.", "Direct absorption that is under 1 per μm, but can still matter in a thick piece, begins at the least direct gap of 3.85 eV.", "Some polarisation reaches 1 per μm at 4.12 eV, and at 4.60 eV all of them do, a spread of 0.48 eV. By axis, it is first reached at 4.15 eV across c and 4.16 eV along c. In between, the strongest absorption falls back to 1.1 per μm, at 4.36 eV.", "Up to 11 eV, the mean ε₂, smoothed, has peaks of 5.9 at 7.1 eV and 5.0 at 9.3 eV.", "The order of its spins splits polarisations that the given structure makes alike, so the spread of the onsets is unsure, and the birefringence may owe something to that order.", "The remaining notes are on the crystal's structure and ground state.", "The magnetic order is undecided, since the lowest states are too close to rank with confidence.", "The gap depends on the order: in r²SCAN+U and on the same k-points, another state, with a net moment of 3.0 μB per formula unit, has a gap that is 0.31 eV narrower."]}, "run_times": {"this_property": ["HSE06 single point with band energies (30 atoms, 18 k-points, bands at 7 k-points, spin-polarised): 86 s on 16 vCPUs (AMD EPYC).", "r²SCAN+U single point with independent-particle optics, 2 runs (30 atoms, 144 k-points, spin-polarised): 1.9 min (1 k-point for the optics, 107 empty bands) and 59 min (149 empty bands) on 16 vCPUs (AMD EPYC).", "Together these used 17 vCPU-hours."]}}